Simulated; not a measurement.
{"formula": "K2LiAlH6", "space_group": "R-3m", "property": "elastic stiffness", "method": {"name": "r²SCAN, from the stresses under strains of about 1% with the atoms relaxed, at 0 K", "program": "dft", "known_error": "In our tests of r²SCAN on semiconductors and insulators without moments, the bulk modulus was typically 6% from the measured one (167 crystals), and the shear modulus 4%, mostly too high (57)."}, "notes": ["The constants are the independent ones, in Voigt's notation, with x along a and y in the plane of a and b.", "The first three moduli are a polycrystal's, as Hill's means of Reuss's and Voigt's bounds, and they give the sound speeds and the Debye temperature. The hydrostatic bulk modulus is a single crystal's, in the limit of zero pressure. The minimum conductivity is Cahill's estimate of what vibrations alone would carry in the same solid fully disordered, at high temperature, and isn't the crystal's.", "An elastically stable crystal can still have unstable vibrations.", "The remaining notes are on the crystal's structure and ground state.", "The gap in r²SCAN is typically 20 to 30% too narrow, by our tests."], "values": {"bulk_modulus_GPa": 28.5, "shear_modulus_GPa": 24.4, "young_modulus_GPa": 56.9, "poisson_ratio": 0.17, "elastically_stable": true, "elastic_constants_GPa": {"C11": 63.8, "C12": 14.9, "C13": 6.2, "C33": 74.2, "C44": 20.6, "C14": 0.7}, "density_g_per_cm3": 1.62, "hydrostatic_bulk_modulus_GPa": 28.5, "bulk_modulus_bounds_GPa": [28.5, 28.5], "shear_modulus_bounds_GPa": [24.0, 24.8], "universal_anisotropy_index": 0.16, "bulk_over_shear_modulus": 1.17, "young_moduli_along_x_y_z_GPa": [60.0, 60.0, 73.2], "linear_compressibilities_along_x_y_z_per_TPa": [11.8, 11.8, 11.5], "longitudinal_sound_speed_km_per_s": 6.14, "transverse_sound_speed_km_per_s": 3.88, "mean_sound_speed_km_per_s": 4.27, "debye_temperature_K": 553, "minimum_lattice_thermal_conductivity_W_per_m_K": 1.5}, "measured": ["Measured: density 1.571 g/cm³."], "structure": {"cell": {"a": 5.564, "c": 27.142}, "sites": [["K", "6c", 0, 0, 0.127], ["K", "6c", 0, 0, 0.2863], ["Li", "6c", 0, 0, 0.4075], ["Al", "3a", 0, 0, 0], ["Al", "3b", 0, 0, 0.5], ["H", "18h", 0.1445, 0.8555, 0.4608], ["H", "18h", 0.1512, 0.8488, 0.0372]], "relaxed_in": "r²SCAN", "starting_structure": "a calculated one from the Materials Project"}, "ground_state": {"method": "r²SCAN", "program": "dft", "energy_above_hull_meV_per_atom": 0, "magnetic_order": "none"}, "run_times": {"this_property": ["r²SCAN relaxation in a fixed cell for the elastic constants, 2 runs (20 atoms, 108 k-points, 4 steps): 9 to 14 s each on 16 vCPUs (AMD EPYC).", "r²SCAN relaxation in a fixed cell for the elastic constants, 3 runs (20 atoms, 108 k-points): from 8 s (3 steps) to 41 s (4 steps) on 4 vCPUs (Intel Xeon), summing to 65 s.", "Together these used 10 vCPU-minutes."]}}